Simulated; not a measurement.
{"formula": "Sr3GaAl", "space_group": "Pmmn", "property": "orbital make-up of the electronic states", "method": {"name": "r²SCAN, with Löwdin's projections of the states", "program": "our DFT code", "known_error": "In our tests on 61 crystals, our DFT code and VASP agreed within 0.05 eV on a centre and 1 point on a share nine times in ten, but another choice of orbitals often changes a share by 10 to 60% of itself, and typically moves a centre by 0.1 eV, or by 0.3 for an early metal's d and 0.7 for a metal's p."}, "notes": ["Our DFT code projects the states on free atoms' orbitals, made orthogonal by Löwdin's method, and our own script averages over energy, so counts and shares are approximate.", "A shell's centre is the mean energy of the middle 80% of its filled states, over all its element's atoms, and its marks are the means around their 10% and 90% points. Its count includes its share of the bonds, so a formally empty shell has one too.", "Energies are from the Fermi level, and states are counted down to −17 eV. A shell may have gaps between its marks, so its centre is a mean and needn't be a level. Weight in a distant band can pull a mark far out, and the centre too.", "Densities of states are of both spins, and are converged to about 5%, except beside narrow peaks and in dips. Those at the Fermi level are averaged over about 0.1 eV, so beside a steep edge they take in its tail.", "The rest of the states lies in shells that aren't named, such as most elements' outer s, or in no orbital, as between the atoms. Most metals' empty p shells aren't projected on, so their neighbours' counts and shares take in part of that weight.", "The empty d shell of Sr is projected on for the shares, and not for the counts.", "The d shell of Sr is wide enough to take in part of the neighbours' states, so its weight at the Fermi level can be too high."], "values": {"filled_shells": {"Ga 4s": {"electrons_per_atom": 1.3, "centre_eV": -6.12, "lower_mark_eV": -7.6, "upper_mark_eV": -2.4}, "Ga 4p": {"electrons_per_atom": 3.1, "centre_eV": -1.7, "lower_mark_eV": -4.4, "upper_mark_eV": -0.4}, "Al 3p": {"electrons_per_atom": 2.9, "centre_eV": -1.76, "lower_mark_eV": -5.4, "upper_mark_eV": -0.4}}, "states_at_the_fermi_level_per_eV_per_atom": 0.47, "mean_states_per_eV_per_atom_in_ranges_from_the_fermi_level": {"−1.5 to 0 eV": 0.71, "−0.3 to 0 eV": 0.49, "0 to 0.3 eV": 0.64, "0 to 1.5 eV": 0.72}, "shares_at_the_fermi_level_percent": {"Sr 4d": 58, "Al 3p": 15, "Ga 4p": 14, "Ga 4s": 1, "the rest": 13}, "states_at_the_fermi_level_per_eV_per_atom_of_its_element": {"Sr 4d": 0.45, "Ga 4s": 0.016, "Ga 4p": 0.32, "Al 3p": 0.34}}, "structure": {"origin_choice": 2, "cell": {"a": 4.304, "b": 10.008, "c": 8.72}, "sites": [["Sr", "2a", 0.25, 0.25, 0.051], ["Sr", "4e", 0.25, 0.5502, 0.3155], ["Ga", "2b", 0.25, 0.75, 0.66], ["Al", "2a", 0.25, 0.25, 0.489]], "relaxed_in": "r²SCAN", "starting_structure": "a calculated one from the Alexandria database"}, "ground_state": {"method": "r²SCAN", "program": "our DFT code", "energy_above_hull_meV_per_atom": null, "magnetic_order": "antiferromagnetic"}, "notes_on_the_results": {"notes": ["Within 1.5 eV of the Fermi level the density of states, per eV and atom and averaged over about 0.1 eV, is highest (0.97) at −0.85 eV. It stays above half of that from −1.93 to −0.12 eV, which reaches beyond those 1.5 eV. Within 1.5 eV of the Fermi level it is lowest (0.45) at −0.05 eV.", "The remaining notes are on the crystal's structure and ground state.", "The spin density's absolute value adds up to 1.23 μB per formula unit, and the moments within atomic spheres, without their signs, to 0.13. Before it's relaxed, this state lies 11.2 meV per atom below the one without spin. DFT often gives a metal weak moments that the real one lacks, so this one's may not be real.", "The lowest ferrimagnetic state lies 6.9 meV per atom above this one, with the full k-points and before either is relaxed.", "The energy above the hull has no value, since the competing phases weren't searched for spins that no one atom holds, which could lower them too. The crystal's state without spin lies at least 76 meV per atom above the hull, by our list of measured and predicted phases in the same method, and perhaps much more."]}, "run_times": {"this_property": ["Our DFT code, r²SCAN single point with density of states, 2 runs (10 atoms, 128 k-points, 840-point k-mesh for the density of states, spin-polarised): 15 to 17 min each on 4 vCPUs (Intel Xeon).", "Our DFT code, r²SCAN single point with density of states, 2 runs (10 atoms, 128 k-points, 840-point k-mesh for the density of states, spin-polarised): 5.7 to 9.7 min each on 16 vCPUs (Intel Xeon).", "Together these used 6.2 vCPU-hours.", "Of these, the runs added for the analysis of the shells (methods run: r²SCAN) used 2.5 vCPU-hours.", "Of these, the runs added for the analysis of the Fermi level (methods run: r²SCAN) used 3.7 vCPU-hours.", "A calculation may also rest on runs that weren't added for it."]}}